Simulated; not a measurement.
{"what": "Modifying a surface, as before an etch: O replaced by 2 F, on fluorinated bixbyite In₂O₃(111), with 3.4 bridging F per nm²", "coverage": "2 exchanges in the cell, which is 1.1 per nm², or 2 for each (1×1) cell of the unreconstructed face", "series": "The coverage changes, through 1, 2, 3, 4 and 6 in the cell.", "method": "Plane-wave PAW DFT in our DFT code, with a smooth cutoff centred on 570 eV, a Γ-centred 2×2 mesh, a dipole correction, and Gaussian smearing of 0.02 eV, extrapolated to zero. Slabs and gases were relaxed in r²SCAN+rVV10. RPBE, rev-vdW-DF2 and HSE06 are single points on the r²SCAN+rVV10 structures and lattice, and of those only rev-vdW-DF2 has dispersion. The cell keeps the untreated lattice, so a modified layer can be strained. Energies have no zero-point, thermal or spin–orbit terms, and none is a barrier. Each slab's energy had a search for lower electronic states, spin-polarised ones included (a lighter one in HSE06). Each gas is the lowest of a few shapes, in each functional's own lowest spin, which needn't be the measured ground state.", "starting_surface": "In₄₈F₁₂O₆₆, over 177.7 Å². The slab was cut from the bulk crystal, with 3 trilayers, of which the lowest is held. Some of the top layer's O were each exchanged for two F, at places that were sought with the learned potential PET-MAD and ranked in r²SCAN+rVV10. Its back has the same ending, which is held too.", "search": "Basin hopping with short anneals, on the learned potentials PET-MAD-XS and PET-MAD-S (1.6), which have no spin, tried 4,891 structures, with the added atoms on the surface, in its bonds and beneath it. From the lowest, 400 more were tried on another learned potential. The surface's own atoms could move, but none was added or lost beyond the exchange, which fixes only the net composition. A structure didn't count if a molecule had come off, if two like added atoms had bonded, if one lay among the held atoms, or if it stood over 6 Å above the starting top. DFT calculated 20 of them and relaxed 18, with PET-MAD-S choosing the optimiser's steps. The lowest in this cell needn't be the real surface's form, nor one that it can reach.", "known_errors": "This surface's values haven't been checked against measurements. On elemental metals, r²SCAN+rVV10 overbound 14 measured adatoms by a mean 12% of their bonds (0.41 eV), and RPBE erred by 5%. Against nine measured enthalpies of reactions among main-group gases, the bare electronic energies were off by a mean 2% (0.16 eV) in r²SCAN+rVV10, 8% in RPBE, 5% in rev-vdW-DF2 and 2% in HSE06. Against four of tungsten's fluorides, which also lack spin–orbit coupling, r²SCAN+rVV10 overbound by a mean 7% (0.9 eV). Removal energies haven't been checked against measurements, and aren't etch rates. They can jump by several eV between coverages, with how well the hole heals. Of about 1,600 whose remaining atoms another calculation also reached, a fifth were over 10% lower with the rest in its lowest known form. RPBE's removal energies can be far below the others'. In one test each on Si, TiN and HfO₂, relaxing the slabs in RPBE at its own volume raised them by 1, 5 and 19% (up to 0.65 eV), which closed under a fifth of that difference. A second search, twice as hard and from another seed, ended over 0.05 eV a cell above or below the first in 3 of 78 plain overlayers, and in 33 of 76 rebuilt layers. Those 33 differed by a median 3% of the mean reaction energy (0.04 eV), and four by over 10%. On the same structures and one k-point, VASP differed from our DFT code by a mean 0.7% in both 173 reaction energies (0.01 eV) and 100 removal energies (0.03 eV). Lower structures can still have been missed. A rebuilt layer's shift of levels depends on the structure that its search ended in, which all the methods share. In 76 such layers a second search moved it by a mean 22% (0.24 eV) in r²SCAN+rVV10, and by up to 2 eV, with a change of sign. It moved 78 plain overlayers' shifts by a mean 4%, and seven of those by 0.05 to 0.5 eV.", "lowest_structure_in_r²SCAN+rVV10": "Back bonds broken in the cell, besides those of the atoms that were exchanged: 0. Added atoms that lie beneath a neighbour: 1.", "reaction_energies_eV (negative is downhill)": [{"reaction": "O(surface) + 2 HF(g) → 2 F(surface) + H₂O(g)", "mean_from_the_starting_surface": {"r²SCAN+rVV10": -1.56, "RPBE": -0.78, "rev-vdW-DF2": -1.16, "HSE06": -1.19}, "methods_on_its_sign": "they agree", "mean_from_1_to_2_in_the_cell": {"r²SCAN+rVV10": -1.47, "RPBE": -0.59, "rev-vdW-DF2": -1.03, "HSE06": -1.07}}, {"reaction": "O(surface) + F₂(g) → 2 F(surface) + 1/2 O₂(g)", "mean_from_the_starting_surface": {"r²SCAN+rVV10": -4.7, "RPBE": -3.81, "rev-vdW-DF2": -4.16, "HSE06": -4.39}, "methods_on_its_sign": "they agree"}], "taking_off_an_atom": {"about": "The energy to take one atom of the surface into the gas, alone or with ligands from within 5 Å. PET-MAD-S ranked up to 12 unlike atoms that have enough within that reach, mostly with only their own and the nearest others, and DFT relaxed what the easiest of those left behind. That had no further search, so each value is an upper bound on its reaction's energy in this cell. A lone atom was taken from a modified site. Bonds and moves are net changes, since a like atom can drop into the hole. Only these products were tried.", "from_this_surface": [{"leaves_as": "InF₃(g)", "its_unpaired_electrons_in_r²SCAN+rVV10": 0, "energy_eV": {"r²SCAN+rVV10": 6.13, "RPBE": 3.34, "rev-vdW-DF2": 5.04, "HSE06": 4.72}, "methods_on_the_sign": "they agree", "bonds_cut": {"In–O": 3, "In–F": 4}, "its_ligands": "It had 3 of its 3 ligands already.", "atoms_tried": 12, "largest_move_of_the_rest_Å": 1.24}]}, "the_modified_layer": {"about": "All in r²SCAN+rVV10, as means over each group. For the surface's own atoms, two numbers are the values before and after the modification. Bonds are judged by distance. A back bond joins two of the starting surface's atoms, other than H and terminal groups, and counts as broken once it's 25% longer or another atom has gone into it. ICOHP (more negative for a stronger covalent bond, and not a bond energy) and the bond order ICOBI come from our DFT code's own, still provisional projection, and compare only between bonds of the same elements. Bader's charges are left out where their basins are in doubt. Löwdin's depend on the projection, and show only trends.", "added_atoms": [{"atoms": "2 F, bonded to 2 In", "height_over_those_Å": 0.47, "Bader_charge_e": -0.77, "Löwdin_charge_e": -0.49, "F–In": {"length_Å": 2.147, "range_Å": [2.09, 2.29], "ICOHP_eV": -3.3, "ICOBI": 0.31}}, {"atoms": "1 F, bonded to 3 In", "height_over_those_Å": 1.13, "Bader_charge_e": -0.79, "Löwdin_charge_e": -0.52, "F–In": {"length_Å": 2.376, "range_Å": [2.29, 2.51], "ICOHP_eV": -2.09, "ICOBI": 0.23}}, {"atoms": "1 F, bonded to 3 In, with at least one of those over 0.6 Å above it", "height_over_those_Å": -0.12, "Bader_charge_e": -0.81, "Löwdin_charge_e": -0.47, "F–In": {"length_Å": 2.229, "range_Å": [2.08, 2.48], "ICOHP_eV": -2.55, "ICOBI": 0.22}}], "lowest_and_highest_added_atom_over_the_starting_top_Å": [-2.38, -0.06], "mean_distance_to_the_nearest_like_added_atom_Å": {"F": 3.81}, "the_surface's_atoms": [{"atoms": "8 In, bonded to 1 F of the added atoms", "rise_Å": 0.01, "Bader_charge_e": [1.95, 1.99], "change_of_Löwdin_charge_e": 0.03, "back_bonds_an_atom": {"before": 5.5, "kept": 4.9, "lost_in_the_exchange": 0.6}, "kept_back_bonds": {"to": "F, O", "length_Å": [2.186, 2.185], "ICOHP_eV": [-3.5, -3.54], "ICOBI": [0.426, 0.429]}}, {"atoms": "1 In, bonded to 2 F of the added atoms", "rise_Å": 0.04, "Bader_charge_e": [1.95, 2.04], "change_of_Löwdin_charge_e": 0.07, "back_bonds_an_atom": {"before": 6.0, "kept": 5.0, "lost_in_the_exchange": 1.0}, "kept_back_bonds": {"to": "F, O", "length_Å": [2.249, 2.252], "ICOHP_eV": [-3.01, -3.0], "ICOBI": [0.365, 0.364]}}], "broken_back_bonds_in_the_cell": 0}, "levels_eV": {"about": "The edges are the highest filled and lowest empty levels on the mesh, from the vacuum over the top face. The whole slab's are often states of its untreated back, so the upper half's take only levels with a third or more of their weight above about the starting slab's middle, and can jump by 1 eV or more as a level crosses that share. They are a thin slab's, which may be surface states, and aren't the bulk's ionisation energy or electron affinity.", "edges": {"r²SCAN+rVV10": {"before": {"whole_slab": [-7.25, -5.48], "upper_half": [-7.25, -5.48]}, "after": {"whole_slab": [-7.28, -5.52], "upper_half": [-7.38, -5.52]}}, "HSE06": {"before": {"whole_slab": [-7.94, -5.2], "upper_half": [-7.94, -5.2]}, "after": {"whole_slab": [-7.96, -5.24], "upper_half": [-8.08, -5.24]}}}, "rise_of_the_vacuum_level_over_the_held_atoms'_potential": {"r²SCAN+rVV10": 0.02, "RPBE": 0.03, "rev-vdW-DF2": 0.03, "HSE06": 0.02}}, "other_structures": {"others_that_r²SCAN+rVV10_relaxed_to_within_0.01_to_0.2_eV_a_cell": 6, "some_with_other_sites_or_bonds (which needn't be the next lowest)": [{"r²SCAN+rVV10_energy_above_this_one_eV_a_cell": 0.11, "added_atoms": "2 F bonded to 2 In; 2 F bonded to 3 In. Broken bonds of the surface's own: 0."}]}, "structure": {"about": "Relaxed in r²SCAN+rVV10, in Cartesian Å, and without its 43 deepest atoms.", "cell": [[14.324, 0.0, 0.0], [-7.162, 12.405, 0.0], [0.0, 0.0, 28.0]], "added": ["F 11.54 1.76 10.58", "F -0.08 8.27 10.19", "F 10.69 3.51 8.91", "F 9.05 7.69 8.26"], "others": ["F 2.24 4.72 10.66", "F 1.96 11.89 10.65", "F -4.38 7.89 10.53", "F -5.65 11.39 10.41", "F 0.11 1.87 10.34", "F 5.52 11.40 10.31", "O 3.65 1.78 10.03", "O 6.95 8.30 9.92", "O 6.96 2.11 9.91", "O 5.40 5.20 9.91", "O -1.86 5.10 9.89", "O 8.83 5.17 9.83", "O -1.72 11.56 9.76", "O 3.78 8.12 9.75", "In 8.72 9.39 9.49", "In 7.11 6.28 9.49", "In 10.87 0.11 9.49", "In 1.89 2.89 9.45", "In 5.15 3.13 9.44", "In 7.37 0.02 9.35", "In 10.69 6.16 9.32", "In 8.69 3.09 9.32", "In 3.48 6.02 9.32", "In 14.31 0.01 9.16", "In -1.58 3.09 9.14", "In -3.60 12.30 9.11", "In -0.34 6.23 9.09", "In 5.32 9.40 9.08", "In -1.59 9.58 9.07", "In 2.01 9.01 9.03", "O 1.59 6.87 8.70", "O -2.10 7.58 8.68", "O 0.48 10.36 8.68", "O 9.22 1.05 8.61", "O -3.89 10.20 8.59", "O 0.30 3.94 8.53", "O 3.59 10.65 8.51", "O 3.33 4.03 8.46", "O 12.63 1.00 8.32", "O 1.68 0.91 8.30", "O 7.16 10.49 8.29", "O 7.06 6.08 7.38", "O 5.60 3.06 7.38", "O 8.74 3.33 7.27", "O 6.94 0.13 7.17", "O 10.70 5.91 7.14", "O 3.81 6.39 7.12", "O -3.23 12.36 6.94", "O 5.19 9.05 6.92", "O -1.87 3.41 6.90", "O -1.58 9.54 6.83", "O -0.31 6.28 6.83", "O 1.90 9.01 6.79", "In 8.76 1.22 6.51", "In -2.09 7.38 6.48", "In 0.28 10.51 6.47", "In 1.80 6.92 6.47", "In 3.81 4.21 6.46", "In -3.55 10.31 6.35", "In 0.02 4.17 6.34", "In 8.88 6.94 6.33", "In 3.56 10.33 6.32", "In 7.10 4.14 6.28", "In 10.50 4.00 6.24", "In 5.56 7.08 6.21", "In 5.43 1.29 6.21", "In 2.07 0.85 6.16", "In 12.56 1.37 6.16", "In 6.88 10.20 6.15", "O 5.26 11.66 5.84", "O -5.54 11.12 5.84", "O 0.32 2.02 5.84", "O 1.98 11.66 5.72", "O -3.91 8.28 5.71", "O 1.94 4.88 5.70", "O 10.56 1.85 5.57", "O 3.49 2.33 5.54", "O 7.44 8.23 5.52", "O 5.42 4.96 5.32", "O 7.30 2.22 5.31", "O 8.69 5.17 5.28"]}, "run_times": ["r²SCAN+rVV10 relaxation of the starting surface in our DFT code, with other functionals' single points (126 atoms): 1,311 s on 16 vCPUs (AMD EPYC).", "r²SCAN+rVV10 relaxations of a gas in our DFT code, with other functionals' single points, 5 runs (2 to 4 atoms): 143 to 1,851 s each on 8 vCPUs (AMD EPYC, Intel Xeon).", "relaxations with the treatment undone, on the learned potential PET-MAD-S (1.6): 127 s on 16 vCPUs (Intel Xeon).", "HSE06 single points in our DFT code, from r²SCAN+rVV10's states, 2 runs (126 to 128 atoms): 50 to 72 s each on one H200.", "basin hopping on the learned potentials PET-MAD-XS and PET-MAD-S (1.6), 2 runs (128 atoms): 1,903 to 2,020 s each on 16 vCPUs (AMD EPYC, Intel Xeon).", "random changes to structures, with no calculation, 2 runs: 6 to 11 s each on 4 vCPUs (AMD EPYC).", "relaxations with a learned potential, and not DFT, 2 runs (128 atoms): 23 to 28 s each on one shared H100.", "r²SCAN+rVV10 relaxations of a coverage's candidates in our DFT code, with other functionals' single points (128 atoms): 4,602 s on 16 vCPUs (Intel Xeon).", "r²SCAN+rVV10 relaxations of the surfaces that products leave behind, in our DFT code, with other functionals' single points (124 atoms): 762 s on 16 vCPUs (AMD EPYC)."]}